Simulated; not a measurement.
{"formula": "ZnZrN2", "space_group": "P3m1", "property": "point defect", "of": {"defect": "Al on Zn's site"}, "method": {"name": "HSE06 supercell at one k-point, with the atoms held where r²SCAN left them after a search in PBEsol, and corrected for its size", "program": "VASP 6.6.1, with our DFT code for the band gap and the permittivities, and pydefect 0.10.1 for the correction", "known_error": "Twenty donors' levels were 0.13 eV from measured ones on average, but the eight deeper than 0.1 eV were 0.3 off and the worst 1.2."}, "notes": ["Charges from +1 to −1 were calculated, in a supercell of 72 atoms whose images lie 9.8 Å apart. There, at one mean-value k-point, away from Γ, VASP relaxed ten defect structures with PBEsol, and then, with r²SCAN, the best at each charge that the defect held. A relaxation stops, often at its first step in the second functional, once it is predicted to gain under 4 meV more in the first or 8 meV in the second, and that gain is counted. One that runs out of steps may have up to 50 meV left. The size correction (after Kumagai and Oba) uses a static permittivity of 14 to 48 by axis.", "Only the nearest neighbours are listed, so longer bonds may be left out.", "The remaining notes are on the crystal's structure and ground state.", "The gap in r²SCAN is typically 20 to 30% too narrow, by our tests."], "caution": "Some of these results are doubtful; see the notes after them.", "structure": {"cell": {"a": 3.279, "c": 5.274}, "sites": [["Zn", "1a", 0, 0, 0], ["Zr", "1b", "1/3", "2/3", 0.4479], ["N", "1a", 0, 0, 0.6332], ["N", "1c", "2/3", "1/3", 0.1898]], "relaxed_in": "r²SCAN", "starting_structure": "a calculated one from the Materials Project"}, "values": {"host_band_gap_eV": 3.21, "stable_charges": [1, 0], "transition_levels": [{"charges": "+1/0", "above_valence_band_eV": null, "below_conduction_band_eV": null}]}, "ground_state": {"method": "r²SCAN", "program": "our DFT code", "energy_above_hull_meV_per_atom": 0, "magnetic_order": "none"}, "notes_on_the_results": {"notes": ["VASP then ran HSE06 on two of the defect's structures and on the perfect cell, with the atoms held. Those are the states that were stable in r²SCAN or might become so, and the hybrid hasn't tested any other charge. The valence-band top is the perfect cell's highest level, moved by r²SCAN's step from its k-point to the true top, and the gap of 3.2 eV is HSE06's by our DFT code.", "A carrier is widely spread in the hybrid. In so small a cell its exchange with itself and the size correction then make its level too deep, so that isn't settled.", "As the Fermi level rises through the gap, the defect's charge goes from +1 to 0. (+1/0) isn't settled, and came out 3.02 eV above the valence-band top and 0.19 eV below the conduction-band bottom. No negative state was found to be stable in the gap.", "Counting from the valence-band top, the study from r²SCAN's energies, in the same gap, has (+1/0) shallow, about 0.016 eV from the conduction-band bottom by a hydrogen-like model.", "At a charge of +1, it has 4 N at 1.85 to 1.97 Å, where Zn had 4 N at 1.93 to 2.14 Å. At a charge of 0, with one unpaired electron and 60% of the atoms' spin on three Zr, it has 4 N at 1.86 to 1.97 Å, where Zn had 4 N at 1.93 to 2.14 Å.", "At a charge of 0 a carrier has a wide orbital, which in so small a cell gains up to 0.15 eV too much by exchange with itself, so it may be bound that much less.", "At a charge of −1 the extra electrons spread widely from each of the search's usual starting structures that settled in PBEsol, whose conduction band lies too low. So four distorted starting structures were relaxed again at a k-point where that band lies 0.21 eV higher. None gave a settled structure with those electrons localised in the gap. A DX centre isn't ruled out.", "HSE06 often makes so wide a gap too narrow, by a few tenths of an eV or, in the widest, by over 2 eV, so levels may lie further from one edge or both than is given, and one just inside the true gap may be missed."]}, "run_times": {"this_property": ["Our DFT code, r²SCAN single point (4 atoms, 240 k-points): 5 s on 4 vCPUs (AMD EPYC).", "Our DFT code, HSE06 single point with band energies, 2 runs (4 atoms, 240 k-points): 15 s (bands at 1 k-point) and 16 s (bands at 2 k-points) on 16 vCPUs (AMD EPYC).", "Our DFT code, r²SCAN single point with band energies (4 atoms, 450 k-points, bands at 4 k-points): 5 s on 4 vCPUs (AMD EPYC).", "Our DFT code, r²SCAN DFPT Γ-point phonons, permittivity and Born charges with their ground state (4 atoms, 240 k-points, further k-points of its own for the field's response): 20 s on 4 vCPUs (AMD EPYC).", "pydefect, finite-size charge corrections, 14 runs: 2 to 4 s each on 4 vCPUs (AMD EPYC), summing to 43 s.", "Its runs, timed or not, include those on the perfect crystal, and the semilocal search for the defect's structures."]}}